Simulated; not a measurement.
{"formula": "C9H18Cl4N3O2P3", "space_group": "P-1", "property": "effective masses", "method": {"name": "r²SCAN+rVV10 without spin–orbit coupling or phonons, as the bare bands' conductivity masses, averaged over each edge's carriers at 300 K", "program": "The DFT code and BoltzTraP2 26.3.1"}, "notes": ["A carrier's mass is the harmonic mean over directions.", "The distance to the next band is the least at one k-point, among the states within 0.1 eV of the edge.", "A density-of-states mass gives the effective density of states at 300 K, and can lie under the conductivity mass where a band isn't parabolic.", "Values are capped at 50 mₑ. A heavier mass is only rough, and the interpolation's noise can make it far too light.", "Coordinates of k are in the reciprocal axes of the conventional cell.", "The remaining notes are on the crystal's structure and ground state.", "In a crystal of molecules, the gap in r²SCAN+rVV10 was typically 35 to 45% narrower than by G₀W₀ in our tests."], "caution": "Some of these results are doubtful; see the notes after them.", "values": {"electron_mass_mₑ": 4.8, "electron_masses_by_direction_mₑ": {"at 8° from b": 2.1, "at 9° from the normal to the bc plane": 11, "at 2° from the normal to the ab plane": 23}, "electron_density_of_states_mass_mₑ": 5.5, "effective_density_of_conduction_states_at_300_K_per_cm3": 3.2e+20, "conduction_bottom_at": "near k = (0.09, 0.04, −0.12)", "distance_to_the_next_conduction_band_eV": 0.0, "hole_mass_mₑ": 23, "hole_masses_by_direction_mₑ": {"at 3° from a": 10, "at 12° from the normal to the ac plane": 33, "at 6° from the normal to the ab plane": "over 50"}, "hole_density_of_states_mass_mₑ": 13, "effective_density_of_valence_states_at_300_K_per_cm3": 1.2e+21, "valence_top_at": "near k = (0.09, 0.04, −0.12)", "distance_to_the_next_valence_band_eV": 0.0}, "structure": {"cell": {"a": 8.123, "b": 8.941, "c": 12.673, "alpha": 83.34, "beta": 84.74, "gamma": 71.04}, "sites": [["C", "2i", 0.0796, 0.0998, 0.2235], ["C", "2i", 0.0892, 0.0512, 0.1101], ["C", "2i", 0.1084, 0.8084, 0.7425], ["C", "2i", 0.151, 0.3614, 0.1552], ["C", "2i", 0.1638, 0.9554, 0.3009], ["C", "2i", 0.188, 0.2116, 0.2322], ["C", "2i", 0.2674, 0.5828, 0.0731], ["C", "2i", 0.274, 0.9771, 0.0637], ["C", "2i", 0.2996, 0.432, 0.1485], ["H", "2i", 0.02, 0.1557, 0.0585], ["H", "2i", 0.0162, 0.9676, 0.111], ["H", "2i", 0.0303, 0.4509, 0.1799], ["H", "2i", 0.1177, 0.7814, 0.6599], ["H", "2i", 0.1531, 0.6975, 0.7932], ["H", "2i", 0.1366, 0.9852, 0.3833], ["H", "2i", 0.1331, 0.3352, 0.0755], ["H", "2i", 0.1547, 0.6773, 0.1021], ["H", "2i", 0.1717, 0.2449, 0.3141], ["H", "2i", 0.2422, 0.5624, -0.0065], ["H", "2i", 0.2723, 0.9431, 0.9839], ["H", "2i", 0.3042, 0.9155, 0.2847], ["H", "2i", 0.3187, 0.4574, 0.2283], ["H", "2i", 0.3254, 0.1418, 0.2207], ["H", "2i", 0.3504, 0.0585, 0.0579], ["H", "2i", 0.3433, 0.8703, 0.1124], ["H", "2i", 0.3797, 0.6255, 0.0652], ["H", "2i", 0.4213, 0.3426, 0.1233], ["P", "2i", 0.022, 0.23, 0.6269], ["P", "2i", 0.2939, 0.2654, 0.7215], ["P", "2i", 0.3032, 0.9828, 0.6574], ["O", "2i", 0.1098, 0.8176, 0.2879], ["O", "2i", 0.2331, 0.8907, 0.7556], ["N", "2i", 0.1048, 0.3411, 0.6791], ["N", "2i", 0.1543, 0.0761, 0.5783], ["N", "2i", 0.4004, 0.0861, 0.7058], ["Cl", "2i", 0.1249, 0.6355, 0.4888], ["Cl", "2i", 0.2793, 0.2983, 0.8775], ["Cl", "2i", 0.4422, 0.4017, 0.662], ["Cl", "2i", 0.4789, 0.8154, 0.5774]], "relaxed_in": "r²SCAN+rVV10", "starting_structure": "a measured one from the Crystallography Open Database"}, "ground_state": {"method": "r²SCAN+rVV10", "program": "dft", "energy_above_hull_meV_per_atom": 165, "magnetic_order": "none"}, "notes_on_the_results": {"notes": ["Holes, whose edge lies at a point near k = (0.09, 0.04, −0.12): 10.3 mₑ at 3° from a, 32.7 at 12° from the normal to the ac plane and 220 at 6° from the normal to the ab plane, with a harmonic mean of 22.7. Their density-of-states mass, with all bands and valleys, is 13.1 mₑ. At the edge's own wavevector, the next band lies 0.06 eV lower. Among the states within 0.1 eV of the edge, that vertical distance falls to zero.", "A check of the slopes at some points suggests that the interpolation makes the holes about 9% too heavy."], "on_the_method": {"known_error": "We have no test on crystals of molecules or on bands as narrow as its electrons' and holes', whose masses depend strongly on the functional, and whose real carriers often hop as small polarons."}}, "run_times": {"this_property": ["r²SCAN+rVV10 single point with band energies, 6 runs (78 atoms, 12 k-points): from 16 s (bands at 2 k-points) to 3.5 min (bands at 320 k-points) on 16 vCPUs (Intel Xeon), summing to 10 min.", "BoltzTraP2, band interpolation and Boltzmann transport (78 atoms, 9 bands, 282 irreducible k-points): 5 s on 4 vCPUs (AMD EPYC).", "Together these used 2.7 vCPU-hours."]}}